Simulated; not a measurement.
{"material": "amorphous Si₁O₀.₄₄N₁.₀₄ on Ge", "family": "amorphous insulators on silicon, germanium and other cubic channels", "design": {"channel": "Ge", "host": "Si", "guest": "Si", "share": 0.4, "nitrogen": 0.7}, "what": "one periodic stack of amorphous Si₁O₀.₄₄N₁.₀₄ and Ge(001), with two interfaces", "formula": "Ge88N76O32Si65", "method": "A stack is periodic, with two abrupt interfaces on Ge(001), and has no native oxide, interlayer, hydrogen or fixed charge. The insulator has just enough extra anions to take the electrons of the faces' cut bonds. The insulator was melted and quenched between the faces by the learned potential PET-MAD, with every mass set to 25 u, under restraints that keep the channel whole, its back bonds free of anions, the anions apart and the film unpolarised. Then r²SCAN relaxed it for up to about eight steps at one k-point, with the channel's inner planes held, and lined up the two sides by the potentials at their atoms. The insulator's edges are medians over 5 cells of the glass alone, which PET-MAD quenched and r²SCAN relaxed. They are from PBE0 with 1/ε∞ of exact exchange, in one snapshot of PET-MAD's zero-point and 300 K vibrations. The channel's edges are HSE06's at r²SCAN's lattice, with the valence edge raised as spin–orbit coupling raises r²SCAN's. The code is our DFT code, but for the channel's lattice and spin–orbit shift and the glass's ε∞, which are VASP's.", "check_against_measurements": {"summary": "This method failed its check, against internal photoemission from one group on 12 channels and photoemission from seven groups on silicon. Between channels, a change in the insulator's conduction edge over the channel's valence edge was 0.68 eV off (root mean square), where 0.5 was allowed and predicting no change gives 0.70. A change of insulator was 0.69 eV off for electrons, against 0.64, and 0.87 for holes, against 0.92. Without silica, both were about twice as far off as predicting no change. Against internal photoemission, the conduction edges of insulators other than silica lay 0.5 eV too low on silicon, on average, and 0.5 eV too high on germanium. Barriers for holes were 0.7 eV too high on average, and Al₂O₃'s and HfO₂'s on silicon 0.9 to 2.3 eV too high. Nine of the alloy channels weren't compared, SiGe among them. The channel's gap, which the barrier for electrons subtracts, is unchecked, as are the density, the permittivity and the bonds.", "properties": {}}, "caveats": ["The potential feels no long-range field, and it sets where the ions near the interface end up, and so the interface's dipole. Melting eight pairs again in r²SCAN moved their mean barriers by up to 0.7 eV, and the standard errors leave that out.", "A stack has a gap if r²SCAN gives it over 0.3 eV at its one k-point. The others are averaged in, and the mean is unsound if they are the majority.", "By our own rule, a cell is partly crystallised if its cations' strongest Bragg peak is over half a perfect crystal's. Glassy ones have 0.15 to 0.4 of it, and some lie between.", "The hybrid's gaps of these glasses can miss those of real films by about 2 eV either way. Silica's is 9.9 eV against a measured 8.9 (Afanas'ev and Stesmans, 2000)."], "this_stack": {"electron_barrier_ev": null, "hole_barrier_ev": null, "r2scan_gap_at_one_k_point_ev": 0.025}, "mean_of_all_stacks": {"electron_barrier_ev": null, "hole_barrier_ev": null, "percent_with_a_gap": 10.0}, "partly_crystallised": false, "strongest_bragg_peak_of_the_cations": 0.133, "mean_atom_of_the_channel_faces": {"bonds_to_insulator_anions": 1.562, "bonds_to_insulator_cations": 0.062, "bonds_along_the_face": 0.375, "share_with_under_four_bonds": 0.25}, "largest_force_left_ev_angstrom": 0.116, "quench_ps": 13.8, "structure_from_learned_potential": {"lattice_angstrom": [[11.361, 0.0, 0.0], [0.0, 11.361, 0.0], [0.0, 0.0, 31.806]], "sites_fractional": [["Ge", 0.9968, 0.9779, 0.4431], ["Ge", 0.2976, 0.2701, 0.4443], ["Ge", 0.0495, 0.5482, 0.4471], ["Ge", 0.2271, 0.7153, 0.462], ["Ge", 0.5669, 0.0469, 0.4372], ["Ge", 0.7328, 0.2175, 0.4416], ["Ge", 0.4931, 0.482, 0.452], ["Ge", 0.6755, 0.6979, 0.4636], ["Ge", 0.138, 0.382, 0.4045], ["Ge", 0.3904, 0.1223, 0.3985], ["Ge", 0.1294, 0.8481, 0.4043], ["Ge", 0.372, 0.6212, 0.4075], ["Ge", 0.6246, 0.3724, 0.4018], ["Ge", 0.888, 0.1237, 0.3997], ["Ge", 0.637, 0.8601, 0.4034], ["Ge", 0.8669, 0.6309, 0.4105], ["Ge", 0.0085, 0.2584, 0.3584], ["Ge", 0.2476, 0.9938, 0.3602], ["Ge", 0.9921, 0.743, 0.3584], ["Ge", 0.254, 0.5049, 0.3575], ["Ge", 0.5032, 0.2538, 0.3548], ["Ge", 0.7557, 0.9968, 0.3573], ["Ge", 0.4963, 0.748, 0.3599], ["Ge", 0.7545, 0.5021, 0.3603], ["Ge", 0.125, 0.125, 0.3125], ["Ge", 0.375, 0.375, 0.3125], ["Ge", 0.125, 0.625, 0.3125], ["Ge", 0.375, 0.875, 0.3125], ["Ge", 0.625, 0.125, 0.3125], ["Ge", 0.875, 0.375, 0.3125], ["Ge", 0.625, 0.625, 0.3125], ["Ge", 0.875, 0.875, 0.3125], ["Ge", 0.0, 0.0, 0.2679], ["Ge", 0.25, 0.25, 0.2679], ["Ge", 0.0, 0.5, 0.2679], ["Ge", 0.25, 0.75, 0.2679], ["Ge", 0.5, 0.0, 0.2679], ["Ge", 0.75, 0.25, 0.2679], ["Ge", 0.5, 0.5, 0.2679], ["Ge", 0.75, 0.75, 0.2679], ["Ge", 0.125, 0.375, 0.2232], ["Ge", 0.375, 0.125, 0.2232], ["Ge", 0.125, 0.875, 0.2232], ["Ge", 0.375, 0.625, 0.2232], ["Ge", 0.625, 0.375, 0.2232], ["Ge", 0.875, 0.125, 0.2232], ["Ge", 0.625, 0.875, 0.2232], ["Ge", 0.875, 0.625, 0.2232], ["Ge", 0.0, 0.25, 0.1786], ["Ge", 0.25, 0.0, 0.1786], ["Ge", 0.0, 0.75, 0.1786], ["Ge", 0.25, 0.5, 0.1786], ["Ge", 0.5, 0.25, 0.1786], ["Ge", 0.75, 0.0, 0.1786], ["Ge", 0.5, 0.75, 0.1786], ["Ge", 0.75, 0.5, 0.1786], ["Ge", 0.125, 0.125, 0.1339], ["Ge", 0.375, 0.375, 0.1339], ["Ge", 0.125, 0.625, 0.1339], ["Ge", 0.375, 0.875, 0.1339], ["Ge", 0.625, 0.125, 0.1339], ["Ge", 0.875, 0.375, 0.1339], ["Ge", 0.625, 0.625, 0.1339], ["Ge", 0.875, 0.875, 0.1339], ["Ge", 0.003, 0.0015, 0.0862], ["Ge", 0.2449, 0.2515, 0.0834], ["Ge", 0.0139, 0.4938, 0.0895], ["Ge", 0.2446, 0.7558, 0.0888], ["Ge", 0.4898, 0.0071, 0.0902], ["Ge", 0.766, 0.2337, 0.0916], ["Ge", 0.505, 0.4981, 0.0929], ["Ge", 0.7487, 0.7499, 0.09], ["Ge", 0.1484, 0.3973, 0.0338], ["Ge", 0.3729, 0.1213, 0.0386], ["Ge", 0.1545, 0.9046, 0.0407], ["Ge", 0.384, 0.6264, 0.0504], ["Ge", 0.6326, 0.3621, 0.0571], ["Ge", 0.8884, 0.1366, 0.0358], ["Ge", 0.6284, 0.8948, 0.0492], ["Ge", 0.8841, 0.6199, 0.0499], ["Ge", 0.9662, 0.3483, 0.9932], ["Ge", 0.3452, 0.0105, 0.9698], ["Ge", 0.9966, 0.7778, 0.0141], ["Ge", 0.33, 0.4998, 0.9916], ["Ge", 0.5174, 0.2519, 0.0067], ["Ge", 0.7179, 0.0347, 0.998], ["Ge", 0.4826, 0.781, 0.0122], ["Ge", 0.7777, 0.4611, 0.0159], ["O", 0.4467, 0.0465, 0.6106], ["O", 0.9733, 0.0835, 0.8682], ["N", 0.401, 0.3649, 0.4767], ["O", 0.3015, 0.3803, 0.6436], ["Si", 0.4779, 0.8403, 0.863], ["N", 0.5105, 0.8807, 0.741], ["N", 0.5049, 0.261, 0.6223], ["O", 0.9119, 0.9946, 0.7306], ["Si", 0.2715, 0.8533, 0.5501], ["Si", 0.4914, 0.9877, 0.5263], ["Si", 0.5538, 0.1305, 0.5954], ["N", 0.3568, 0.3176, 0.7731], ["Si", 0.0374, 0.683, 0.836], ["O", 0.7395, 0.9361, 0.6862], ["Si", 0.4062, 0.5862, 0.7398], ["O", 0.2147, 0.4457, 0.5209], ["N", 0.7538, 0.8277, 0.7645], ["Si", 0.2338, 0.8711, 0.6445], ["N", 0.2781, 0.7539, 0.5114], ["Si", 0.0433, 0.0185, 0.7474], ["Si", 0.1365, 0.3397, 0.836], ["O", 0.1456, 0.076, 0.718], ["Si", 0.8535, 0.8554, 0.5122], ["Si", 0.2714, 0.5746, 0.8218], ["N", 0.7347, 0.4208, 0.7094], ["Si", 0.6615, 0.6299, 0.6427], ["Si", 0.4132, 0.5884, 0.9013], ["N", 0.1487, 0.3219, 0.7157], ["N", 0.5452, 0.5509, 0.9203], ["Si", 0.0351, 0.1029, 0.6515], ["N", 0.7771, 0.2676, 0.4953], ["Si", 0.6254, 0.9881, 0.6636], ["Si", 0.5903, 0.4459, 0.6968], ["N", 0.3772, 0.8455, 0.9757], ["Si", 0.679, 0.9657, 0.903], ["Si", 0.2394, 0.644, 0.6925], ["Si", 0.8187, 0.4158, 0.6635], ["Si", 0.8171, 0.8121, 0.9665], ["N", 0.756, 0.3229, 0.6323], ["Si", 0.2381, 0.4003, 0.7514], ["O", 0.996, 0.3033, 0.8316], ["N", 0.7062, 0.4666, 0.9637], ["Si", 0.069, 0.9768, 0.5901], ["N", 0.5297, 0.5042, 0.743], ["Si", 0.4712, 0.2068, 0.6752], ["Si", 0.8084, 0.0438, 0.5903], ["N", 0.5842, 0.5004, 0.6443], ["O", 0.7467, 0.6865, 0.9637], ["Si", 0.6742, 0.2424, 0.5344], ["N", 0.6763, 0.0631, 0.6191], ["N", 0.0194, 0.1067, 0.7884], ["O", 0.126, 0.0115, 0.474], ["O", 0.3471, 0.9747, 0.5354], ["O", 0.9558, 0.7393, 0.6142], ["N", 0.9133, 0.32, 0.7539], ["N", 0.9596, 0.4271, 0.9401], ["O", 0.8467, 0.8458, 0.0167], ["Si", 0.5014, 0.0337, 0.745], ["N", 0.9407, 0.0388, 0.615], ["Si", 0.3418, 0.1836, 0.8027], ["Si", 0.8343, 0.7032, 0.7796], ["Si", 0.6796, 0.819, 0.5596], ["N", 0.7718, 0.5126, 0.892], ["Si", 0.4136, 0.0454, 0.8765], ["Si", 0.0843, 0.4581, 0.5393], ["N", 0.9936, 0.5086, 0.4993], ["N", 0.7205, 0.7788, 0.5097], ["O", 0.3495, 0.5236, 0.862], ["Si", 0.061, 0.7497, 0.9185], ["N", 0.5443, 0.0843, 0.6949], ["O", 0.1001, 0.8883, 0.7518], ["Si", 0.9991, 0.3008, 0.7098], ["N", 0.2415, 0.2194, 0.4947], ["N", 0.3537, 0.9154, 0.8502], ["Si", 0.6861, 0.6085, 0.9236], ["Si", 0.0447, 0.4918, 0.9007], ["O", 0.8527, 0.5885, 0.5592], ["O", 0.136, 0.9508, 0.8406], ["N", 0.5733, 0.3047, 0.912], ["Si", 0.3148, 0.3415, 0.5246], ["N", 0.2003, 0.1985, 0.83], ["N", 0.1079, 0.092, 0.5571], ["O", 0.9953, 0.7729, 0.874], ["N", 0.1323, 0.9834, 0.6401], ["N", 0.3615, 0.0788, 0.7584], ["N", 0.8383, 0.5837, 0.746], ["N", 0.546, 0.8839, 0.5634], ["N", 0.3137, 0.9181, 0.6889], ["Si", 0.3704, 0.3368, 0.6008], ["Si", 0.498, 0.3501, 0.7568], ["N", 0.9813, 0.5476, 0.8542], ["Si", 0.2233, 0.8467, 0.8583], ["Si", 0.8313, 0.0636, 0.8588], ["O", 0.6814, 0.6884, 0.69], ["N", 0.0794, 0.5922, 0.5676], ["Si", 0.0391, 0.7627, 0.7423], ["N", 0.3414, 0.0841, 0.9229], ["Si", 0.4397, 0.8335, 0.6972], ["Si", 0.8316, 0.5349, 0.8442], ["N", 0.8215, 0.5727, 0.6495], ["N", 0.1893, 0.7004, 0.8363], ["N", 0.9639, 0.7614, 0.508], ["Si", 0.966, 0.6313, 0.5295], ["Si", 0.8133, 0.413, 0.9285], ["N", 0.7245, 0.1044, 0.8945], ["Si", 0.5608, 0.4177, 0.9429], ["O", 0.8172, 0.1664, 0.5591], ["N", 0.5668, 0.1292, 0.5419], ["Si", 0.9246, 0.2255, 0.7958], ["N", 0.7326, 0.9293, 0.9527], ["N", 0.9145, 0.77, 0.708], ["N", 0.5323, 0.8665, 0.6541], ["N", 0.5214, 0.955, 0.4776], ["N", 0.7032, 0.7169, 0.6017], ["Si", 0.81, 0.4356, 0.7561], ["N", 0.4178, 0.7349, 0.8943], ["N", 0.7995, 0.9181, 0.5604], ["N", 0.1149, 0.2247, 0.6348], ["N", 0.7999, 0.1571, 0.8164], ["O", 0.8729, 0.9602, 0.4776], ["Si", 0.6153, 0.8776, 0.7795], ["N", 0.6079, 0.2883, 0.7828], ["O", 0.9959, 0.1827, 0.4916], ["N", 0.9661, 0.7905, 0.9566], ["N", 0.4416, 0.1483, 0.8398], ["N", 0.3297, 0.8438, 0.6024], ["O", 0.4116, 0.4134, 0.5607], ["O", 0.6726, 0.7322, 0.8958], ["Si", 0.6323, 0.3703, 0.6111], ["Si", 0.715, 0.7819, 0.8506], ["Si", 0.3204, 0.7563, 0.9354], ["N", 0.3244, 0.1745, 0.6796], ["O", 0.8052, 0.2723, 0.9332], ["N", 0.0215, 0.323, 0.5563], ["N", 0.5341, 0.9534, 0.8931], ["Si", 0.0951, 0.7107, 0.6004], ["Si", 0.6537, 0.1652, 0.8011], ["Si", 0.4638, 0.9008, 0.6078], ["Si", 0.8453, 0.6561, 0.603], ["N", 0.2859, 0.5118, 0.7193], ["N", 0.6241, 0.1546, 0.9757], ["Si", 0.0902, 0.0848, 0.8353], ["O", 0.1373, 0.6733, 0.7274], ["N", 0.5827, 0.5835, 0.4806], ["N", 0.7816, 0.6675, 0.827], ["N", 0.5093, 0.3229, 0.7032], ["O", 0.1428, 0.3973, 0.8839], ["O", 0.0929, 0.6095, 0.9241], ["Si", 0.2862, 0.0564, 0.711], ["O", 0.9654, 0.1706, 0.6901], ["N", 0.2706, 0.264, 0.572], ["Si", 0.8228, 0.6499, 0.6984], ["N", 0.6413, 0.3613, 0.5598], ["O", 0.3687, 0.6207, 0.7882], ["Si", 0.6739, 0.2106, 0.9262], ["N", 0.1959, 0.8189, 0.9139], ["N", 0.1249, 0.8451, 0.5728], ["N", 0.4528, 0.392, 0.9811], ["N", 0.9797, 0.7264, 0.7895], ["Si", 0.2215, 0.2802, 0.6685], ["Si", 0.8254, 0.8877, 0.7212], ["Si", 0.1288, 0.2288, 0.5812], ["N", 0.3238, 0.6038, 0.9471], ["N", 0.1869, 0.4523, 0.8018], ["Si", 0.9092, 0.2449, 0.5253], ["N", 0.7764, 0.9163, 0.8629], ["O", 0.7929, 0.4409, 0.8078], ["N", 0.6121, 0.0326, 0.782], ["N", 0.1801, 0.7177, 0.6478], ["Si", 0.1284, 0.1254, 0.5041], ["N", 0.5814, 0.8059, 0.8251], ["N", 0.3843, 0.6954, 0.7028], ["O", 0.9552, 0.4022, 0.6774]]}, "structure_after_r2scan": {"lattice_angstrom": [[11.361, 0.0, 0.0], [0.0, 11.361, 0.0], [0.0, 0.0, 31.806]], "sites_fractional": [["Ge", 0.9893, 0.9773, 0.4433], ["Ge", 0.2908, 0.267, 0.4447], ["Ge", 0.0428, 0.546, 0.4483], ["Ge", 0.2055, 0.7081, 0.4651], ["Ge", 0.565, 0.052, 0.4397], ["Ge", 0.7248, 0.2195, 0.443], ["Ge", 0.4833, 0.4802, 0.4523], ["Ge", 0.6573, 0.7034, 0.4637], ["Ge", 0.1329, 0.3814, 0.4042], ["Ge", 0.3859, 0.1204, 0.3981], ["Ge", 0.1284, 0.8489, 0.4035], ["Ge", 0.3606, 0.6285, 0.4063], ["Ge", 0.62, 0.3745, 0.4011], ["Ge", 0.8809, 0.1265, 0.4004], ["Ge", 0.6306, 0.8596, 0.4025], ["Ge", 0.8663, 0.6321, 0.4085], ["Ge", 0.0055, 0.2559, 0.3584], ["Ge", 0.2458, 0.9924, 0.3595], ["Ge", 0.9927, 0.7431, 0.3577], ["Ge", 0.2512, 0.5029, 0.3573], ["Ge", 0.5006, 0.2521, 0.355], ["Ge", 0.7534, 0.9969, 0.3577], ["Ge", 0.4937, 0.7457, 0.3588], ["Ge", 0.752, 0.5026, 0.3597], ["Ge", 0.125, 0.125, 0.3125], ["Ge", 0.375, 0.375, 0.3125], ["Ge", 0.125, 0.625, 0.3125], ["Ge", 0.375, 0.875, 0.3125], ["Ge", 0.625, 0.125, 0.3125], ["Ge", 0.875, 0.375, 0.3125], ["Ge", 0.625, 0.625, 0.3125], ["Ge", 0.875, 0.875, 0.3125], ["Ge", 0.0, 0.0, 0.2679], ["Ge", 0.25, 0.25, 0.2679], ["Ge", 0.0, 0.5, 0.2679], ["Ge", 0.25, 0.75, 0.2679], ["Ge", 0.5, 0.0, 0.2679], ["Ge", 0.75, 0.25, 0.2679], ["Ge", 0.5, 0.5, 0.2679], ["Ge", 0.75, 0.75, 0.2679], ["Ge", 0.125, 0.375, 0.2232], ["Ge", 0.375, 0.125, 0.2232], ["Ge", 0.125, 0.875, 0.2232], ["Ge", 0.375, 0.625, 0.2232], ["Ge", 0.625, 0.375, 0.2232], ["Ge", 0.875, 0.125, 0.2232], ["Ge", 0.625, 0.875, 0.2232], ["Ge", 0.875, 0.625, 0.2232], ["Ge", 0.0, 0.25, 0.1786], ["Ge", 0.25, 0.0, 0.1786], ["Ge", 0.0, 0.75, 0.1786], ["Ge", 0.25, 0.5, 0.1786], ["Ge", 0.5, 0.25, 0.1786], ["Ge", 0.75, 0.0, 0.1786], ["Ge", 0.5, 0.75, 0.1786], ["Ge", 0.75, 0.5, 0.1786], ["Ge", 0.125, 0.125, 0.1339], ["Ge", 0.375, 0.375, 0.1339], ["Ge", 0.125, 0.625, 0.1339], ["Ge", 0.375, 0.875, 0.1339], ["Ge", 0.625, 0.125, 0.1339], ["Ge", 0.875, 0.375, 0.1339], ["Ge", 0.625, 0.625, 0.1339], ["Ge", 0.875, 0.875, 0.1339], ["Ge", 0.0002, 0.005, 0.0853], ["Ge", 0.2407, 0.2532, 0.084], ["Ge", 0.0104, 0.4966, 0.0891], ["Ge", 0.2436, 0.7593, 0.0881], ["Ge", 0.487, 0.0079, 0.09], ["Ge", 0.7634, 0.2359, 0.0913], ["Ge", 0.5025, 0.4994, 0.093], ["Ge", 0.747, 0.7531, 0.0899], ["Ge", 0.1413, 0.3951, 0.0336], ["Ge", 0.3676, 0.1235, 0.0394], ["Ge", 0.148, 0.9039, 0.0388], ["Ge", 0.3811, 0.6261, 0.05], ["Ge", 0.628, 0.3633, 0.0567], ["Ge", 0.884, 0.1398, 0.0346], ["Ge", 0.6257, 0.896, 0.0485], ["Ge", 0.8784, 0.6226, 0.0497], ["Ge", 0.9557, 0.3496, 0.9941], ["Ge", 0.3289, 0.0133, 0.9713], ["Ge", 0.987, 0.7803, 0.0135], ["Ge", 0.3213, 0.5012, 0.9918], ["Ge", 0.5097, 0.2548, 0.0069], ["Ge", 0.7103, 0.0399, 0.998], ["Ge", 0.4739, 0.7863, 0.0125], ["Ge", 0.7715, 0.4647, 0.0162], ["O", 0.4328, 0.0474, 0.61], ["O", 0.962, 0.087, 0.8679], ["N", 0.3895, 0.3665, 0.4766], ["O", 0.2865, 0.3811, 0.6433], ["Si", 0.4675, 0.8433, 0.8637], ["N", 0.498, 0.8832, 0.7415], ["N", 0.491, 0.2621, 0.6226], ["O", 0.8984, 0.9974, 0.7307], ["Si", 0.2587, 0.8545, 0.5509], ["Si", 0.4782, 0.9905, 0.5277], ["Si", 0.5409, 0.1312, 0.5963], ["N", 0.3441, 0.3197, 0.7733], ["Si", 0.0256, 0.6853, 0.8358], ["O", 0.7283, 0.9356, 0.6855], ["Si", 0.3927, 0.5884, 0.7399], ["O", 0.2017, 0.4464, 0.52], ["N", 0.7405, 0.8299, 0.7642], ["Si", 0.2211, 0.8703, 0.6453], ["N", 0.2675, 0.7542, 0.5117], ["Si", 0.03, 0.0201, 0.7475], ["Si", 0.1242, 0.3446, 0.8368], ["O", 0.1293, 0.076, 0.7155], ["Si", 0.8408, 0.8565, 0.512], ["Si", 0.2595, 0.5783, 0.8222], ["N", 0.7217, 0.4219, 0.7086], ["Si", 0.6475, 0.6309, 0.6426], ["Si", 0.4027, 0.5924, 0.9017], ["N", 0.1353, 0.3236, 0.7161], ["N", 0.535, 0.5543, 0.9201], ["Si", 0.024, 0.1014, 0.6533], ["N", 0.7677, 0.2687, 0.4964], ["Si", 0.6124, 0.9891, 0.6647], ["Si", 0.5762, 0.4483, 0.6971], ["N", 0.3673, 0.8478, 0.976], ["Si", 0.6684, 0.971, 0.9033], ["Si", 0.2268, 0.6445, 0.6927], ["Si", 0.8073, 0.4192, 0.6635], ["Si", 0.807, 0.8172, 0.9668], ["N", 0.7423, 0.3263, 0.6319], ["Si", 0.2245, 0.4031, 0.7521], ["O", 0.9843, 0.3077, 0.8314], ["N", 0.6958, 0.4737, 0.9641], ["Si", 0.0563, 0.9766, 0.5904], ["N", 0.5166, 0.507, 0.7429], ["Si", 0.4575, 0.208, 0.6764], ["Si", 0.7957, 0.0437, 0.5917], ["N", 0.569, 0.5016, 0.6439], ["O", 0.7342, 0.6928, 0.9651], ["Si", 0.6688, 0.2386, 0.5368], ["N", 0.6629, 0.0636, 0.6197], ["N", 0.0103, 0.1108, 0.7879], ["O", 0.1167, 0.012, 0.4743], ["O", 0.3331, 0.9757, 0.5349], ["O", 0.9425, 0.7408, 0.613], ["N", 0.8989, 0.3225, 0.7536], ["N", 0.9504, 0.4307, 0.9408], ["O", 0.8394, 0.8524, 0.0164], ["Si", 0.4873, 0.0358, 0.746], ["N", 0.9288, 0.0406, 0.6152], ["Si", 0.3263, 0.1867, 0.803], ["Si", 0.8201, 0.7051, 0.78], ["Si", 0.6661, 0.8211, 0.5602], ["N", 0.7629, 0.5174, 0.8929], ["Si", 0.3994, 0.0463, 0.8781], ["Si", 0.0724, 0.4587, 0.5398], ["N", 0.9804, 0.5062, 0.4993], ["N", 0.7048, 0.784, 0.509], ["O", 0.3388, 0.5285, 0.8621], ["Si", 0.0498, 0.7547, 0.918], ["N", 0.531, 0.0856, 0.6955], ["O", 0.0869, 0.8902, 0.7513], ["Si", 0.9853, 0.3032, 0.7098], ["N", 0.2315, 0.2198, 0.4945], ["N", 0.3431, 0.9182, 0.8504], ["Si", 0.6762, 0.612, 0.9253], ["Si", 0.0333, 0.4961, 0.9012], ["O", 0.838, 0.5899, 0.559], ["O", 0.1261, 0.9545, 0.8398], ["N", 0.5679, 0.311, 0.9106], ["Si", 0.302, 0.3429, 0.5251], ["N", 0.1873, 0.2034, 0.8301], ["N", 0.0957, 0.0924, 0.5573], ["O", 0.9851, 0.7774, 0.8732], ["N", 0.1182, 0.9801, 0.6401], ["N", 0.3465, 0.0808, 0.7588], ["N", 0.8205, 0.5858, 0.7458], ["N", 0.5319, 0.8845, 0.5635], ["N", 0.3008, 0.9193, 0.6892], ["Si", 0.3566, 0.3354, 0.6013], ["Si", 0.4847, 0.3527, 0.7572], ["N", 0.9702, 0.5506, 0.8542], ["Si", 0.2119, 0.8492, 0.8582], ["Si", 0.8199, 0.0663, 0.8588], ["O", 0.666, 0.6895, 0.6895], ["N", 0.0659, 0.5928, 0.5671], ["Si", 0.0255, 0.7644, 0.7422], ["N", 0.3245, 0.084, 0.9234], ["Si", 0.4269, 0.8353, 0.698], ["Si", 0.8202, 0.538, 0.8449], ["N", 0.8069, 0.5751, 0.649], ["N", 0.1774, 0.7043, 0.8353], ["N", 0.9479, 0.7588, 0.5067], ["Si", 0.9511, 0.6302, 0.5295], ["Si", 0.8038, 0.4183, 0.9297], ["N", 0.7144, 0.1098, 0.894], ["Si", 0.5514, 0.4216, 0.943], ["O", 0.8029, 0.1674, 0.5595], ["N", 0.5556, 0.1309, 0.5426], ["Si", 0.9145, 0.2293, 0.7959], ["N", 0.7241, 0.9347, 0.9524], ["N", 0.9013, 0.772, 0.7074], ["N", 0.5192, 0.8684, 0.6545], ["N", 0.5048, 0.9628, 0.4779], ["N", 0.6896, 0.7182, 0.6014], ["Si", 0.7953, 0.4378, 0.7568], ["N", 0.4065, 0.7387, 0.8947], ["N", 0.786, 0.9205, 0.5599], ["N", 0.104, 0.2224, 0.6356], ["N", 0.7906, 0.1587, 0.8156], ["O", 0.863, 0.9588, 0.4764], ["Si", 0.6028, 0.8798, 0.7803], ["N", 0.5965, 0.2897, 0.7818], ["O", 0.9857, 0.1832, 0.4916], ["N", 0.9545, 0.794, 0.9558], ["N", 0.4256, 0.1483, 0.8402], ["N", 0.3164, 0.8458, 0.6025], ["O", 0.4005, 0.4113, 0.561], ["O", 0.6631, 0.7355, 0.8968], ["Si", 0.6147, 0.3725, 0.6125], ["Si", 0.7038, 0.7846, 0.8516], ["Si", 0.3092, 0.7591, 0.9359], ["N", 0.3112, 0.1751, 0.6797], ["O", 0.7949, 0.2773, 0.9348], ["N", 0.0104, 0.3231, 0.5563], ["N", 0.5234, 0.9584, 0.8929], ["Si", 0.0823, 0.7118, 0.6003], ["Si", 0.6474, 0.1681, 0.7995], ["Si", 0.4505, 0.9016, 0.6084], ["Si", 0.8313, 0.6581, 0.6029], ["N", 0.2727, 0.5133, 0.7193], ["N", 0.6131, 0.157, 0.9749], ["Si", 0.0788, 0.088, 0.8355], ["O", 0.1224, 0.6757, 0.726], ["N", 0.5653, 0.5877, 0.4807], ["N", 0.769, 0.6701, 0.8274], ["N", 0.4959, 0.3253, 0.7033], ["O", 0.1312, 0.4012, 0.8844], ["O", 0.0824, 0.6147, 0.9235], ["Si", 0.2721, 0.0573, 0.7112], ["O", 0.9497, 0.174, 0.6898], ["N", 0.256, 0.2662, 0.5718], ["Si", 0.8077, 0.653, 0.6986], ["N", 0.6316, 0.3606, 0.561], ["O", 0.3555, 0.623, 0.7879], ["Si", 0.6652, 0.2148, 0.9265], ["N", 0.1856, 0.8218, 0.9134], ["N", 0.1107, 0.8455, 0.5714], ["N", 0.4436, 0.3925, 0.9803], ["N", 0.9667, 0.7264, 0.789], ["Si", 0.2081, 0.2812, 0.6694], ["Si", 0.8129, 0.8896, 0.7215], ["Si", 0.1154, 0.2284, 0.5823], ["N", 0.3139, 0.6064, 0.9472], ["N", 0.175, 0.4557, 0.8022], ["Si", 0.9006, 0.2469, 0.5255], ["N", 0.764, 0.9205, 0.8626], ["O", 0.7809, 0.4439, 0.8084], ["N", 0.5984, 0.0355, 0.7828], ["N", 0.1691, 0.7165, 0.6468], ["Si", 0.1181, 0.1254, 0.5049], ["N", 0.5701, 0.8076, 0.8256], ["N", 0.3717, 0.6966, 0.7023], ["O", 0.9438, 0.4047, 0.6766]]}, "definitions": "The barrier for holes is the channel's valence edge less the insulator's, and that for electrons is the insulator's conduction edge less the channel's. By our own rule, the glass's valence edge passes over one filled level for every 20 anions, which in oxides usually puts it 0.2 to 0.7 eV under the highest, and with nitrogen can put it further. Its conduction edge passes over up to as many empty levels that are spread over fewer than ten atoms.", "notes_on_the_results": {"why_null": "Most of this design's stacks have no gap, so charge can cross their interfaces and pin the line-up. The mean barriers are left null, as are those of each stack with no gap."}, "run_times": ["r²SCAN and HSE06 on the channel's crystal in our DFT code (8 atoms): 44 s on 16 vCPUs (Intel Xeon).", "melt, quench and vibrations of the glass with PET-MAD, 6 runs (129 atoms): 2,822 to 3,154 s each on 4 vCPUs (AMD EPYC).", "r²SCAN relaxation of the glass in our DFT code, 5 runs (129 atoms): 83 to 142 s each on 16 vCPUs (AMD EPYC, Intel Xeon).", "levels of the glass in our DFT code, once with HSE06 and twice with dielectric-dependent PBE0, 5 runs (129 atoms): 141 to 441 s each on 16 vCPUs (AMD EPYC, Intel Xeon).", "r²SCAN relaxation of the glass in our DFT code, with no result: 363 s on 16 vCPUs (Intel Xeon).", "melt and quench of the insulator on the channel with PET-MAD, 10 runs (261 atoms): 1,323 to 1,493 s each on 16 vCPUs (AMD EPYC).", "r²SCAN relaxation of the stack in our DFT code, 10 runs (261 atoms): 230 to 842 s each on 16 vCPUs (AMD EPYC, Intel Xeon)."]}